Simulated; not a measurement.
{"formula": "TlYSnBr6", "space_group": "P-31c", "property": "electric field gradients and quadrupole couplings", "method": {"name": "r²SCAN+rVV10", "program": "dft", "known_error": "In our tests on 74 crystals, 83 quadrupole couplings of various elements lay typically 10% from the measured ones, and within 25% four times in five, though small ones can be far off."}, "notes": ["The gradients are for atoms at rest. Vzz is the tensor's principal value of largest size. A coupling is the size of eQVzz/h, for the isotope's tabulated quadrupole moment Q (Stone, IAEA, INDC(NDS)-0833, 2021).", "Spin–orbit coupling is left out, which can move the gradients at and beside Tl and Sn. In our tests it moved some heavy elements' by next to nothing, and Bi's in Bi₂Se₃ by over half.", "We haven't compared a gradient at Tl with measurement, so the known error doesn't cover it.", "The remaining notes are on the crystal's structure and ground state.", "The gap of a halide in r²SCAN+rVV10 is typically 25 to 35% too narrow, by our tests.", "With spin–orbit coupling a gap in r²SCAN+rVV10 is usually too narrow, so it needn't be nearer the real one than the gap without."], "structure": {"cell": {"a": 7.487, "c": 13.507}, "sites": [["Tl", "2b", 0, 0, 0], ["Y", "2c", "1/3", "2/3", 0.25], ["Sn", "2d", "2/3", "1/3", 0.25], ["Br", "12i", 0.0169, 0.3767, 0.1295]], "relaxed_in": "r²SCAN+rVV10", "starting_structure": "a calculated one from the Alexandria database"}, "values": {"sites": {"Tl": {"Vzz_1e21_V_per_m2": 1.5, "asymmetry": 0.0}, "Y": {"Vzz_1e21_V_per_m2": -0.119, "asymmetry": 0.0}, "Sn": {"Vzz_1e21_V_per_m2": 0.8, "asymmetry": 0.0}, "Br": {"Vzz_1e21_V_per_m2": -12.2, "asymmetry": 0.42, "Vzz_axis": "at 83° to its shortest bond (to Y)", "isotope": "79Br", "quadrupole_coupling_size_MHz": 90.8, "highest_NQR_line_MHz": 46.7}}}, "ground_state": {"method": "r²SCAN+rVV10", "program": "dft", "energy_above_hull_meV_per_atom": 38, "magnetic_order": "none"}, "notes_on_the_results": {"notes": ["By Löwdin's projections, Br's p orbital along the axis of Vzz holds 1.89 electrons, and the two across it 1.75 each on average. These counts move charge from anions to cations, so they compare only between sites with like neighbours, and to about 0.03 electron. In our tests an imbalance of under 0.2 electron followed the gradient poorly."]}, "run_times": {"this_property": ["r²SCAN+rVV10 single point with electric field gradients (18 atoms, 75 k-points): 13 s on 16 vCPUs (Intel Xeon).", "r²SCAN+rVV10 single point (18 atoms, 75 k-points): 21 s on 16 vCPUs (Intel Xeon).", "Together these used 9.1 vCPU-minutes."]}}